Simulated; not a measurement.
{"formula": "Sn3SbF9", "space_group": "Pbcm", "property": "lattice thermal conductivity", "of": {"temperature_K": 300}, "method": {"name": "the phonons' Boltzmann equation with three-phonon, four-phonon and isotope scattering, and wave-like tunnelling between branches, on forces from r²SCAN", "program": "The DFT code, phono3py 4.13 and FourPhonon 1.3, with our own scripts for the force constants", "known_error": "In our tests near 300 K, some in PBEsol, crystals that were too anharmonic for this method or had imaginary modes came out at 0.3 to 4 times the measured value."}, "notes": ["The crystal is taken as perfectly ordered, and any mixing of its elements on one kind of site, as in a solid solution, would usually lower the conductivity, and greatly if their masses differ widely.", "An element's sites are numbered in the order in which the structure lists them.", "Wavevectors q are in the reciprocal axes of the conventional cell.", "The values leave out spin–orbit coupling.", "The remaining notes are on the crystal's structure and ground state.", "The gap of a halide in r²SCAN is typically 25 to 35% too narrow, by our tests."], "caution": "Some of these results are doubtful; see the notes after them.", "values": {"conductivity_W_per_m_K": null}, "structure": {"cell": {"a": 4.699, "b": 9.237, "c": 20.9}, "sites": [["Sn", "4c", 0.056, 0.25, 0], ["Sn", "8e", 0.4845, 0.5138, 0.1206], ["Sb", "4d", 0.0644, 0.7465, 0.25], ["F", "4d", 0.173, 0.4184, 0.25], ["F", "8e", 0.1979, 0.0432, 0.0519], ["F", "8e", 0.2154, 0.172, 0.1854], ["F", "8e", 0.2276, 0.6305, 0.6597], ["F", "8e", 0.3847, 0.1781, 0.5605]], "relaxed_in": "r²SCAN", "starting_structure": "a calculated one from the Materials Project"}, "ground_state": {"method": "r²SCAN", "program": "dft", "energy_above_hull_meV_per_atom": 2, "magnetic_order": "none"}, "notes_on_the_results": {"notes": ["The conductivity isn't settled, since at 300 K the calculated widths of its phonons are on average 13.7% of their frequencies, and we trust this perturbation theory only up to 8%. The fitted force constants give no imaginary phonon.", "The solution itself came to 0.67 W/(m K), as a mean over directions. That and the figures below may be far off, and count as no values. In our tests, crystals that were too anharmonic mostly came out at 0.4 to 0.9 times their measured conductivities, but CuI at 4 times. The force constants were fitted to the forces in 36 randomly displaced supercells, with Born charges found by perturbation theory with r²SCAN.", "By direction, the solution came to 0.46 W/(m K) along a, 0.74 along b and 0.80 along c.", "The heat capacity is 2.14 MJ/(m³ K). In displacements as large as classical thermal motion's, the cubic forces are 22% of the harmonic ones. The strongest bonds set that figure, which says little of a loosely held atom. Over all the modes, most of which carry little heat, the phonons' widths are on average 13.7% of their frequencies. Four-phonon collisions make 27% of the scattering of those that carry the heat.", "Half of the heat is carried by phonons below 25 cm⁻¹, and nine tenths below 396, in a spectrum that reaches 575 and whose widest gap runs from 285 to 332. Half is carried by free paths of over 1.8 nm, in modes that hold 1.1% of the heat capacity. Half is carried by phonons that are faster than 1.3 km/s, and half by those that live longer than 1.6 ps. These medians follow whichever modes still carry the heat, so more scattering can raise them.", "By frequency, in steps of 50 cm⁻¹ from zero, the shares of the heat are 64, 8, 5, 5, 3, 1, 1, 2, 4 and 3%, with 2% above 500. By branch, counted from the lowest at each wavevector, the first 6 carry 17, 12, 17, 5, 5 and 3%, and the other 150 together 42%.", "These are the 8 modes with the largest shares of the heat on this mesh of 63 wavevectors, each with its number of equivalent wavevectors, its frequency, speed and lifetime, and their joint share: branch 3 at q = (1/7, 0, 0), ×2, 19 cm⁻¹, 1.8 km/s, 7.9 ps, 4.6%; branch 3 at q = (0, 0, 1/3), ×2, 13 cm⁻¹, 2.5 km/s, 9.8 ps, 4.5%; branch 3 at q = (0, 1/3, 1/3), ×4, 18 cm⁻¹, 1.6 km/s, 2.9 ps, 3.2%; branch 1 at q = (1/7, 0, 1/3), ×4, 11 cm⁻¹, 1.3 km/s, 5.9 ps, 3.2%; branch 1 at q = (1/7, 1/3, 1/3), ×8, 18 cm⁻¹, 1.3 km/s, 2.9 ps, 2.8%; branch 5 at q = (1/7, 0, 1/3), ×4, 25 cm⁻¹, 1.9 km/s, 2.3 ps, 2.6%; branch 2 at q = (0, 1/3, 1/3), ×4, 17 cm⁻¹, 1.3 km/s, 3.7 ps, 2.4%; branch 2 at q = (0, 0, 1/3), ×2, 11 cm⁻¹, 2.0 km/s, 7.9 ps, 2.4%. The modes nearest Γ also stand for the longer waves that the mesh misses, so their shares, and those of the lowest frequencies, depend on the mesh. The four-phonon rates are sampled at random, so the lifetime and share of a mode that is scattered mostly that way can be far off.", "It would be 11% higher without four-phonon scattering, the same with one isotope of each element, and the same by relaxation times. Tunnelling between modes gives 76% of it, or 0.51 W/(m K), which is left out of the shares of the heat above. Our own correction for the longest sound waves, which phono3py's mesh samples poorly, gives 3% of the conductivity. In grains of 100 nm, whose walls scatter every phonon, it is 0.66 W/(m K), or 99% as much. That includes 0.51 W/(m K) of tunnelling, which was calculated again with the walls' scattering added to the modes' widths. Of the heat in those grains, tunnelling aside, half is carried below 27 cm⁻¹ and nine tenths below 400, and the lowest three branches carry 44%. With tunnelling, the conductivity within such a grain is 0.46 W/(m K) along a, 0.74 along b and 0.79 along c. Tunnelling isn't calculated again for the mean values without four-phonon scattering and with one isotope of each element, but is held at 0.51 W/(m K).", "By the fitted force constants, the lowest optical mode at Γ is 21 cm⁻¹, moving the atoms mostly along a, with 48% of its kinetic energy on Sn (40% on Sn2), 28% on Sb and 25% on F; and the lowest mode of the waves that double the cell, at q = (0, 0, 1/2), is 11 cm⁻¹, moving the atoms mostly along a, with 54% of its kinetic energy on Sn (37% on Sn2 and 17% on Sn1), 26% on F and 19% on Sb. Under 40 cm⁻¹ the fit can be off by tens of cm⁻¹, and can hide a weak instability. A mode can be low because its atoms are heavy, so these shares needn't show which atom is held most loosely.", "At 300 K its phonons are strongly damped. Heat then also shifts their frequencies, which is left out, and can change the value by a third or more.", "A separate calculation of its harmonic spectrum, by frozen waves, found no imaginary mode at its own wavevectors."]}, "run_times": {"this_property": ["Drawing of randomly displaced supercells: 4 s on 4 vCPUs (AMD EPYC).", "r²SCAN single point, 40 runs: from 18 s (156 atoms, 2 k-points) to 75 s (260 atoms, 2 k-points) on 16 vCPUs (AMD EPYC), summing to 25 min.", "r²SCAN DFPT permittivity and Born charges with their ground state (52 atoms, 12 k-points, further k-points of its own for the field's response): 75 s on 16 vCPUs (AMD EPYC).", "phono3py and FourPhonon, phonon Boltzmann transport with three-phonon scattering and randomly sampled four-phonon processes, after a fit of force constants to given forces (52 atoms, 63 three-phonon q-points): 13 min on 16 vCPUs (AMD EPYC).", "Together these used 10 vCPU-hours."]}}